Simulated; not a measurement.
{"formula": "Fe2MnSi", "space_group": "Fm-3m", "property": "an error bar on a formation energy", "method": {"name": "BEEF-vdW's ensemble, starting from the crystal as relaxed in r²SCAN", "program": "VASP 6.6.1", "settings": {"compare": "elements"}, "run_in": "BEEF-vdW", "as_run": ["Energies in BEEF-vdW, by VASP. Each spread is one standard deviation over its ensemble of functionals, with the structures and densities held.", "The crystal was relaxed again in BEEF-vdW, from its ground state's magnetic order, and its volume grew by 1.9%."], "by_quantity": ["formation energy: BEEF-vdW, with its ensemble's spread"], "in_general": "The crystal, its elements and competing phases are relaxed in BEEF-vdW, a trained functional with an ensemble of variants (Wellendorff et al., 2012). Of our 124 nonmagnetic compounds, 65% had a measured enthalpy within one spread. BEEF-vdW's formation enthalpies were 0.18 eV per atom too shallow for insulators, 0.12 for carbides, nitrides and borides, and about right for intermetallics. The spread misses errors that all variants share, as in NiO. VASP gives the energies, their parts, forces and stresses, and ASE makes the ensemble's members from the parts. Our own scripts step the structures to their minima, take differences between phases, and work out the members' spread and shares."}, "notes": ["Energies in BEEF-vdW, by VASP. Each spread is one standard deviation over its ensemble of functionals, with the structures and densities held.", "It wasn't set against any competing phase.", "All the ensemble's functionals are GGAs, so its spread leaves out what a U or exact exchange would do to d or f electrons with moments. Our 124 test compounds had no moments."], "values": {"formation_energy_in_BEEF-vdW_in_eV_per_atom": -0.306, "spread_of_the_formation_energy_over_BEEF-vdW's_ensemble_in_eV_per_atom": 0.112}, "structure": {"cell": {"a": 5.57}, "sites": [["Fe", "8c", 0.25, 0.25, 0.25], ["Mn", "4a", 0, 0, 0], ["Si", "4b", 0.5, 0.5, 0.5]], "relaxed_in": "r²SCAN", "starting_structure": "a calculated one from the Materials Project"}, "notes_on_the_results": {"notes": ["The crystal was relaxed again in BEEF-vdW, from its ground state's magnetic order, and its volume grew by 1.9%.", "Formation energy: −0.306 eV per atom, with a spread of 0.112, from ferromagnetic bcc Fe (space group Im-3m), α-Mn (space group I-43m, taken as ferrimagnetic, unlike the real metal) and Si (space group Fd-3m)."], "on_the_method": {"uncertainty_of_the_calculation": {"formation energy": "0.11 eV per atom"}}}, "run_times": {"this_calculation": ["VASP, BEEF-vdW single point, 2 runs (8 atoms, spin-polarised): 31 s (64 k-points, light settings) and 3.4 min (500 k-points) on 16 vCPUs (AMD EPYC).", "The learned potential PET-OMat, finite-difference Hessian to precondition DFT's relaxation (8 atoms): 9 s on 4 vCPUs (Intel Xeon).", "VASP, BEEF-vdW relaxation (8 atoms, 256 k-points, spin-polarised, 3 steps): 3.5 min on 16 vCPUs (AMD EPYC).", "VASP, BEEF-vdW single point with its error ensemble, 3 runs: from 25 s (2 atoms, 8×8×8 k-mesh) to 3.9 min (8 atoms, 500 k-points, spin-polarised) on 16 vCPUs (AMD EPYC), summing to 4.8 min.", "VASP, BEEF-vdW single point with its error ensemble (29 atoms, 6×6×6 k-mesh, spin-polarised): 30 min on 32 vCPUs (AMD EPYC).", "Together these used 19 vCPU-hours."]}}